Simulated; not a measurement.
{"formula": "RbCaIrH6", "space_group": "F-43m", "property": "Bader charges", "method": {"name": "r²SCAN, with Bader's analysis of the density", "program": "our DFT code", "known_error": "In our tests on over 100 crystals, our DFT code's and VASP's mean charges of an element differed by 0.01 e in the median, and by about 0.3 e at most, in perchlorates, where our DFT code's match a calculation with all the electrons."}, "notes": ["A Bader charge is not an oxidation state: in a salt it's usually smaller, and in an alloy it also counts how the atoms share the space.", "Our own script averages the atoms' charges, and gives any maximum of the density on a bond between two like atoms of a non-metal or metalloid to those atoms.", "The values leave out spin–orbit coupling.", "The remaining notes are on the crystal's structure and ground state.", "The gap in r²SCAN is typically 20 to 30% too narrow, by our tests.", "With spin–orbit coupling a gap in r²SCAN is usually too narrow, so it needn't be nearer the real one than the gap without."], "caution": "The crystal's structure or ground state is in some doubt; see the notes after the results.", "structure": {"cell": {"a": 7.733}, "sites": [["Rb", "4a", 0, 0, 0], ["Ca", "4b", 0.5, 0.5, 0.5], ["Ir", "4c", 0.25, 0.25, 0.25], ["H", "24g", 0.0334, 0.25, 0.25]], "relaxed_in": "r²SCAN", "starting_structure": "a calculated one, made by putting other elements into a structure from the Materials Project or the Crystallography Open Database and relaxing it with the learned potential PET-OMat"}, "values": {"mean_charges_e": {"Rb": 0.75, "Ca": 1.61, "Ir": 0.01, "H": -0.4}, "mean_basin_volumes_Å3": {"Rb": 22.4, "Ca": 15.5, "Ir": 19.7, "H": 9.7}}, "ground_state": {"method": "r²SCAN", "program": "our DFT code", "energy_above_hull_meV_per_atom": 70, "magnetic_order": "none"}, "notes_on_the_results": {"notes": ["The remaining notes are on the crystal's structure and ground state.", "The crystal lies 70 meV per atom above another structure of this formula, one from our own calculations in space group P2_1/m."]}, "run_times": {"this_property": ["Our DFT code, r²SCAN single point with Bader charges (9 atoms, 7×7×7 k-mesh): 4 s on 4 vCPUs (AMD EPYC)."]}}